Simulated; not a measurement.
{"title": "A matched pair for the selective deposition of HfO₂: Hf(MeCp)₂Me(OMe), with no inhibitor, on nitrided Si and on SiO₂", "precursor": "Hf(MeCp)₂Me(OMe) [methoxo(methyl)bis(methylcyclopentadienyl)hafnium]", "series": ["Selective deposition: Hf(MeCp)₂Me(OMe) [methoxo(methyl)bis(methylcyclopentadienyl)hafnium], with no inhibitor, on two surfaces. The first is each member in turn, and the second is amorphous SiO₂ with 4.1 OH per nm²", "Selective deposition: each precursor, with no inhibitor, on two surfaces. The first is Si(100)-(2×1), with one NH₂ and one H on each dimer, and every NH₂ on the same side of the row, and the second is amorphous SiO₂ with 4.1 OH per nm²"], "method": "Plane-wave PAW DFT, on periodic slabs. Learned potentials quenched any glass and proposed the poses and paths, and r²SCAN+rVV10 refined the lowest, so it gives the structures, bond lengths and charges. The other functionals' energies are single points on those structures, with hybrids only where the slab has a gap. A lower pose or path may exist, and only a few sorts of first reaction were searched.", "known_errors": "Such calculations failed our test of whether they predict a measured selectivity. A kinetic rule, which we fixed beforehand, turned their energies into a call of growth on one surface, on the other, or with no selectivity. It was right for 22 of 50 published cases (44%), where always saying “no selectivity” is right for 25. Of the 25 selective cases it got 6 and had 3 backwards, and it called 9 of the other 25 selective. Where all the functionals agreed it was right for 19 of 38. On 24 further cases it got 11, as does that same guess. This tests the slabs, the energies and that rule together, and says nothing of any one energy's accuracy. The simpler comparisons of rates that are given here weren't tested themselves, and neither they nor the methods' agreement should be read as a forecast of whether or where a film grows. Each surface is one small, ideal patch, which is taken to stay as it is. A rate is that of the most reactive site that was found, however scarce, so a face with few such sites can seem as reactive as one with many. Steps, grain boundaries, dirt, later reactions, the precursor's decomposition in the gas and the growth of nuclei are left out, so a ratio of first steps' rates isn't a film's selectivity. This method's transition states missed our check against measurements: r²SCAN+rVV10 put 18 of 19, mostly of small molecules on silicon and metals, lower against the gas than experiments do, and was off by 0.38 eV on average (76% of their mean size, or 3.7 decades in a rate at 250 °C), and rev-vdW-DF2 by 0.30 eV (59%). A second check judged r²SCAN+rVV10's mean errors by pass marks that we fixed beforehand. Its measurements are mostly of small molecules, and its desorptions mostly of weakly bound ones, near 200 K. The 55 free-energy barriers to desorption from metals were 22% off, mostly too high, which passes, but is no better than guessing one value for all (rev-vdW-DF2 was 30% off, mostly too low, and misses). Without Au and Ag r²SCAN+rVV10's error is 32%, which would miss. The 31 on bare oxides and graphite were 18% off, which passes (rev-vdW-DF2 was 29% off, and misses). The 20 prefactors of desorption were 1.5 decades off, mostly too high, which only just passes, but is no better than guessing one value for all. The 16 free-energy barriers to a first reaction on metals were 26% off, mostly too low, which misses (rev-vdW-DF2 was 26% off, mostly too low, and misses). The 14 free-energy barriers to a layer's decomposition on metals were 51% off, mostly too high, which misses, and is no better than guessing one value for all (rev-vdW-DF2 was 50% off, and misses). The worst was four times too high, in a perfect layer that left its fragments no free site, and 3 more layers gave no value. The 10 chances that a precursor reacts at a collision were 4.2 decades off, too high in 8, which misses, and is no better than guessing one value for all (rev-vdW-DF2 was 4.0 decades off, too high in 8, and misses). About half of those references are our estimates from the dose that saturates a face, whereas the calculation is for its best site. The 12 chances that H₂ or CH₄ reacts at a collision with a metal were 1.6 decades off, too high in 12, which passes (rev-vdW-DF2 was 1.0 decades off, too high in 10, and passes). The 43 full layers' densities were 27% off, which misses. On metals the outcome was right for 42 of 43 molecules that react on heating, and 18 of 27 that leave whole, which misses. Another 5 of its slowest cases hadn't ended. No rate was checked for a precursor of Mo, Ru or Hf, on a native oxide, or for any precursor on a layer. The SiO₂ slab isn't in its lowest form. The values here count from the slab as it was prepared, unless they say otherwise.", "definitions": "Energies are electronic ones, in eV, with no zero-point term. A binding energy, a top and a reaction energy count from the surface and the molecule apart, and are negative where they lie lower. A reaction's top is its highest saddle, or what stands in for one, and its products may lie higher still. Its barrier is that top above the whole molecule's bound state, as it's given. No barrier was searched between that state and the gas or a path's start, so the desorption barrier is taken as the binding's size. A reaction's values are those of the site where its path was followed, and its product may lie lower at another. A table of the fastest reaction's rates takes each method's own fastest at each temperature. A star marks what is bound to the surface, and ·H a molecule or ligand that has taken up a hydrogen.", "rates": {"about": "Rates are by transition-state theory, from each named method's energies on r²SCAN+rVV10's structures, with a value for each temperature. The spread is the range of the methods' logarithms. rev-vdW-DF2 and optB88-vdW are close kin, so their agreement shows little. Gases are ideal, with their translation, rigid rotation, symmetry number and spin. Calculated vibrations are r²SCAN+rVV10's harmonic ones, of the whole molecule and of the surface's light atoms that it engages. A small imaginary one counts as real, and any under 50 cm⁻¹ is raised to that. Estimated vibrations come from a rule of ours, which turns a gas's rigid motions into soft vibrations and is fitted to calculated ones, so their prefactors are only typical ones. On 919 calculated states, most of them outside that fit, it misses the free energy's thermal part by 12% on average (about 13-fold in a rate at 280 °C), and by far more with bulky ligands, so it's shifted to match a like calculated state where there is one. Every site is taken to cover 0.2 nm², to match the calculated one, to ignore its neighbours and to trap each molecule that strikes it while it's empty. Desorption follows from that by detailed balance. “At once” marks a constant over kT/h, about 10¹³ s⁻¹, where this theory fails and no spread is given. A reaction's rate is how fast an unreacted site is converted for good, if that were its only reaction. A product can fall back until its by-product leaves, or until a further step uses it up, which is assumed to take a second. Only the time that a site spends unreacted is counted, so a rate can exceed that step's. The rate includes the wait for a molecule, so it can't exceed the collisions, and methods that all reach that limit may still differ on the barrier. Tunnelling, other conformers and a weakly bound molecule's free gliding are left out, so the spread isn't the whole error. These are single steps on an ideal face, and not rates of growth.", "celsius": [150, 250, 350], "pressures_Pa": {"precursor": 10}}, "surfaces": {"nitrided Si": {"is": "Si(100)-(2×1), with one NH₂ and one H on each dimer, and every NH₂ on the same side of the row", "slab's_band_edges_from_the_vacuum_eV": {"r²SCAN+rVV10": {"highest_filled": -4.52, "lowest_empty": -3.01}, "HSE06-D3(BJ)": {"highest_filled": -4.82, "lowest_empty": -2.86}}}, "SiO₂": {"is": "amorphous SiO₂ with 4.1 OH per nm²", "note": "This is one patch of 1.5 nm² of one glass, whose sites differ from each other and from other patches'. It has strained small rings, and hollows about 5 Å deep.", "its_form_here": "These are the values of another form of the surface, 0.02 eV below the prepared one in r²SCAN+rVV10, to which it relaxed once a molecule was taken off.", "slab's_band_edges_from_the_vacuum_eV": {"r²SCAN+rVV10": {"highest_filled": -7.93, "lowest_empty": -1.73}, "HSE06-D3(BJ)": {"highest_filled": -8.87, "lowest_empty": -1.54}}}}, "precursor_on_the_clean_surfaces": {"nitrided Si": {"cell": "1.18 nm², 88 atoms before the gas, 2×2 k-points and 540 eV", "doubts": ["Some of these results are doubtful; see the notes after them."], "whole_molecule": {"held_by": "2 hydrogen bonds between its O and the face's H", "shortest_distances_Å": {"its O to the face's H": 1.98}, "binding_energy_eV": {"r²SCAN+rVV10": -0.83, "rev-vdW-DF2": -0.76, "optB88-vdW": -1.02, "HSE06-D3(BJ)": -0.91, "ωB97M-V": -0.93, "spread": "0.26 eV (31%)"}, "vibrations": "calculated", "desorption": {"log10_prefactor_per_second_at_250_C": 19.5, "log10_rate_constant_per_second": {"r²SCAN+rVV10": [10.9, 12.6, "at once"], "rev-vdW-DF2": [11.7, "at once", "at once"], "optB88-vdW": [8.6, 10.7, 12.1], "HSE06-D3(BJ)": [10.0, 11.8, 13.0], "ωB97M-V": [9.7, 11.6, 12.9], "spread": [3.1, null, null]}}}, "fastest_reaction_by_r²SCAN+rVV10_at_250_C": {"equation": "N–H* + Hf(MeCp)₂Me(OMe) → N–Hf(MeCp)₂(OMe)* + CH₄", "sort": "exchange of its Me with the face's N–H", "lengths_at_its_top_Å": {"N–H, parting": 1.24, "Hf–C, parting": 2.65, "H–C, forming": 1.46, "Hf–N, forming": 2.32}, "barrier_eV": {"r²SCAN+rVV10": 1.11, "rev-vdW-DF2": 1.1, "optB88-vdW": 1.12, "HSE06-D3(BJ)": 1.12, "ωB97M-V": 1.22, "spread": "0.12 eV (11%)"}, "top_eV": {"r²SCAN+rVV10": 0.28, "rev-vdW-DF2": 0.34, "optB88-vdW": 0.1, "HSE06-D3(BJ)": 0.21, "ωB97M-V": 0.29, "spread": "0.24 eV (86%)"}, "reaction_energy_with_the_by_product_in_the_gas_eV": {"r²SCAN+rVV10": -1.55, "rev-vdW-DF2": -1.47, "optB88-vdW": -1.72, "HSE06-D3(BJ)": -1.67, "ωB97M-V": -1.63, "spread": "0.25 eV (16%)"}, "desorption_barrier_of_the_by_product_eV": {"r²SCAN+rVV10": 0.09, "rev-vdW-DF2": 0.07, "optB88-vdW": 0.15, "HSE06-D3(BJ)": 0.1, "ωB97M-V": 0.13, "spread": "0.08 eV"}, "vibrations": "calculated", "log10_prefactor_per_second_at_250_C": 11.5}, "log10_rate_of_the_fastest_reaction_per_site_per_second": {"r²SCAN+rVV10": [-7.4, -6.8, -6.3], "rev-vdW-DF2": [-8.1, -7.4, -6.8], "optB88-vdW": [-5.2, -5.0, -4.9], "HSE06-D3(BJ)": [-6.5, -6.1, -5.7], "ωB97M-V": [-6.9, -6.4, -6.1], "spread": [2.9, 2.4, 1.9]}, "other_reactions": [{"equation": "N–H* + Hf(MeCp)₂Me(OMe) → N–Hf(MeCp)₂Me* + MeOH", "doubts": ["Some of these results are doubtful; see the notes after them."], "r²SCAN+rVV10": {"top_eV": 0.32, "reaction_energy_with_the_by_product_in_the_gas_eV": 0.41, "the_same_with_the_product_settled_to_a_lower_form_which_the_rates_do_not_use_eV": 0.16}, "notes_on_the_results": {"doubts": ["Another proposed path, which might be lower, came to nothing in DFT."]}}, {"equation": "Si–H* + Hf(MeCp)₂Me(OMe) → Si–Hf(MeCp)₂(OMe)* + CH₄", "r²SCAN+rVV10": {"top_eV": 0.76, "reaction_energy_with_the_by_product_in_the_gas_eV": -0.7, "the_same_with_the_product_settled_to_a_lower_form_which_the_rates_do_not_use_eV": -0.88}}], "notes_on_the_results": {"doubts": ["The bound molecule comes within 2.5 Å of its periodic image, so its energy includes that contact."]}}, "SiO₂": {"cell": "1.45 nm², 101 atoms before the gas, 1×1 k-points and 540 eV", "whole_molecule": {"held_by": "1 hydrogen bond between its O and the face's H", "shortest_distances_Å": {"its O to the face's H": 1.56}, "its_most_stretched_bond": "Hf–O, by 4%", "bader_charge_of_the_bound_molecule_e": 0.09, "binding_energy_eV": {"r²SCAN+rVV10": -1.55, "rev-vdW-DF2": -1.45, "optB88-vdW": -1.84, "HSE06-D3(BJ)": -1.7, "ωB97M-V": -1.61, "spread": "0.39 eV (25%)"}, "vibrations": "calculated", "desorption": {"log10_prefactor_per_second_at_250_C": 20.0, "log10_rate_constant_per_second": {"r²SCAN+rVV10": [2.6, 6.0, 8.2], "rev-vdW-DF2": [3.8, 6.9, 9.0], "optB88-vdW": [-0.9, 3.1, 5.8], "HSE06-D3(BJ)": [0.8, 4.5, 6.9], "ωB97M-V": [1.9, 5.4, 7.7], "spread": [4.7, 3.8, 3.2]}}}, "fastest_reaction_by_r²SCAN+rVV10_at_250_C": {"equation": "O–H* + Hf(MeCp)₂Me(OMe) → O–Hf(MeCp)₂(OMe)* + CH₄", "doubts": ["Some of these results are doubtful; see the notes after them."], "sort": "exchange of its Me with the face's O–H", "lengths_at_its_top_Å": {"O–H, parting": 1.29, "Hf–C, parting": 2.41, "H–C, forming": 1.38, "Hf–O, forming": 3.57}, "barrier_eV": {"r²SCAN+rVV10": 0.81, "rev-vdW-DF2": 0.73, "optB88-vdW": 0.78, "HSE06-D3(BJ)": 0.91, "ωB97M-V": 1.0, "spread": "0.27 eV (33%)"}, "top_eV": {"r²SCAN+rVV10": -0.73, "rev-vdW-DF2": -0.72, "optB88-vdW": -1.06, "HSE06-D3(BJ)": -0.8, "ωB97M-V": -0.61, "spread": "0.45 eV (62%)"}, "reaction_energy_with_the_by_product_in_the_gas_eV": {"r²SCAN+rVV10": -2.88, "rev-vdW-DF2": -2.74, "optB88-vdW": -3.15, "HSE06-D3(BJ)": -2.94, "ωB97M-V": -2.95, "spread": "0.41 eV (14%)"}, "desorption_barrier_of_the_by_product_eV": "The products lie under 0.1 eV higher apart than where the path ended, which may be a strained state.", "vibrations": "calculated and estimated", "log10_prefactor_per_second_at_250_C": 12.4, "notes_on_the_results": {"doubts": ["Another proposed path, which might be lower, came to nothing in DFT."]}}, "log10_rate_of_the_fastest_reaction_per_site_per_second": {"r²SCAN+rVV10": [3.4, 3.3, 2.2], "rev-vdW-DF2": [3.9, 3.1, 2.1], "optB88-vdW": [3.7, 4.1, 4.0], "HSE06-D3(BJ)": [2.4, 3.6, 2.7], "ωB97M-V": [2.5, 2.9, 1.7], "spread": [1.5, 1.2, 2.3]}, "other_reactions": [{"equation": "O–H* + Hf(MeCp)₂Me(OMe) → O–Hf(MeCp)₂Me* + MeOH", "r²SCAN+rVV10": {"top_eV": -0.81, "reaction_energy_with_the_by_product_in_the_gas_eV": -1.07}}]}}, "comparison": {"about": "These are calculated steps on ideal slabs, and no forecast of whether or where a film grows, even where the methods agree. A rule that we built on such steps called 22 of 50 published cases of selective deposition rightly (44%), where always saying “no selectivity” gets 25. What follows comes from the same states as the rates above. The precursor's uptake is how often an empty site gains it for at least a second. Where the bound molecule stays that long, every collision is assumed to count, less any that a calculated saddle before that state turns back. Otherwise it's the collisions times the chance of its likeliest reaction that leaves its central atom there. It has a range where a product can fall back or carry that atom off, or where the whole molecule, if it ignored its neighbours, would fill most sites but leaves within a second, as the further step that uses that state up takes a second or no time. Where r²SCAN+rVV10 has a by-product leave within that second, its calculated exit is the further step, and gives no range.", "log10_of_the_precursor's_uptake_on_nitrided Si_over_that_on_SiO₂": {"r²SCAN+rVV10": [-11.4, -10.0, -8.5], "rev-vdW-DF2": [-12.1, -10.5, -8.9], "optB88-vdW": [-9.3, -9.1, -8.8], "HSE06-D3(BJ)": [-10.6, -9.8, -8.4], "ωB97M-V": [-11.0, -9.3, -7.7], "spread": [2.8, 1.4, 1.2]}, "at_250_C": "By r²SCAN+rVV10, on nitrided Si the precursor is taken up by reacting (N–H* + Hf(MeCp)₂Me(OMe) → N–Hf(MeCp)₂(OMe)* + CH₄), at about 10^-7 s⁻¹. On SiO₂ the precursor is taken up by reacting (O–H* + Hf(MeCp)₂Me(OMe) → O–Hf(MeCp)₂(OMe)* + CH₄), at about 10^3 s⁻¹. Its calculated uptake is at least tenfold faster on SiO₂ by all 5 methods."}, "run_times": {"about": "Measured hours of all the calculations that this pair draws on, most of which other records share. A card is a GPU.", "programs": ["dft", "dft", "PET-MAD-S 1.6.0", "dft-python", "simple-dftd3 1.7"], "r²SCAN+rVV10": {"core_hours": 343.68}, "rev-vdW-DF2": {"core_hours": 10.38}, "optB88-vdW": {"core_hours": 15.54}, "HSE06-D3(BJ)": {"core_hours": 53.8, "card_hours": 0.05}, "ωB97M-V": {"core_hours": 246.81, "card_hours": 0.12}, "searches, and other runs": {"core_hours": 261.67, "card_hours": 0.22}}}